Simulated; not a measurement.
{"formula": "Ta3Zn3N", "space_group": "Fd-3m", "property": "optical response and colour of a metal", "method": {"name": "r²SCAN", "program": "dft", "known_error": "In our tests on 21 metals, its reflectance near 633 nm missed the measured one by 4 percentage points in the median, but by 19 to 28 in copper, TiN and AuAl₂, and in an earlier test by 38 in VN."}, "notes": ["The spectrum is that of independent particles, without local fields or spin–orbit coupling. The free electrons' damping isn't calculated, but taken as 0.1 eV. The transitions between bands are smeared by 0.1 eV, and their lifetimes, which would smooth peaks and dips, are left out.", "A reflectance is a flat surface's at normal incidence, and the colour is that of its mirror reflection in daylight. They and ε are means over polarisations. The film is free-standing and has that mean ε, and the sunlight is AM1.5G. The sphere is far smaller than the wavelength, and a value for a range is a mean over photon energy.", "The lowest plasmon is taken as the first energy at which ε₁ rises through zero with an ε₂ under 2, or under 5 if that zero is sharp. The strongest peak of energy loss can lie far higher. Over 8 eV ε₁ often grazes zero, so the plasmon can be many eV wide, and another zero could have counted. Its energy hasn't been tested against measurement."], "structure": {"origin_choice": 2, "cell": {"a": 11.567}, "sites": [["Ta", "48f", 0.4428, 0.125, 0.125], ["Zn", "16c", 0, 0, 0], ["Zn", "32e", 0.2072, 0.2072, 0.2072], ["N", "16d", 0.5, 0.5, 0.5]], "relaxed_in": "r²SCAN", "starting_structure": "a calculated one from the Alexandria database"}, "values": {"unscreened_plasma_energy_of_free_electrons_eV": 2.17, "lowest_plasmon_eV": 18.13, "interband_onset_eV": null, "reflectance_percent": {"450 nm": 45, "550 nm": 47, "633 nm": 48, "650 nm": 49}, "permittivity_at_633_nm": {"ε1": 3.9, "ε2": 17}, "interband_ε2": {"0.5 eV": 64, "0.75 eV": 40, "1 eV": 37, "1.25 eV": 29, "1.5 eV": 27, "2 eV": 17, "3 eV": 14, "5 eV": 14}, "colour_CIELAB": {"L*": 74, "a*": -1, "b*": 1, "C*": 2}, "sunlight_absorbed_by_an_opaque_piece_percent": 46, "daylight_through_a_10_nm_film_percent": 26, "absorption_of_a_small_sphere_in_water_um2_per_um3": {"400 to 700 nm": 14, "700 to 1350 nm": 5.1}, "mean_interband_ε2_from_800_to_2500_nm": 38}, "ground_state": {"method": "r²SCAN", "program": "dft", "energy_above_hull_meV_per_atom": 0, "magnetic_order": "none"}, "notes_on_the_results": {"notes": ["The mean ε₁ first rises through zero at 0.70 eV, but with an ε₂ of 44 that is too damped to count as a plasmon. The lowest zero that is sharp, or has little loss, is the plasmon at 18.13 eV.", "The mean ε₂ of the transitions between bands is already over 1 at 0.3 eV, the lowest energy that is looked at, so no onset is given. A clear window, in which it stays under 1 just above the plasmon, is looked for only where the plasmon lies under 5 eV.", "The absorption of a small sphere of it in water has no strong, clear peak between 0.5 and 5 eV, but rises to 38 μm² per μm³ by 5 eV. The sphere's plasmon needs ε₁ near −3.5 and a small ε₂."]}, "run_times": {"this_property": ["r²SCAN single point with independent-particle optics (28 atoms, 6×6×6 k-mesh, 341 bands, k·p interpolation between the k-points): 3.6 min on 4 vCPUs (AMD EPYC)."]}}